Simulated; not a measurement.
{"material": "amorphous Si₀.₈In₀.₂O₁.₉ on Si", "family": "amorphous insulators on silicon, germanium and other cubic channels", "design": {"channel": "Si", "host": "Si", "guest": "In", "share": 0.2, "nitrogen": 0}, "what": "one periodic stack of amorphous Si₀.₈In₀.₂O₁.₉ and Si(001), with two interfaces", "formula": "In8O92Si120", "method": "A stack is periodic, with two abrupt interfaces on Si(001), and has no native oxide, interlayer, hydrogen or fixed charge. The insulator has just enough extra anions to take the electrons of the faces' cut bonds. The insulator was melted and quenched between the faces by the learned potential PET-MAD, with every mass set to 25 u, under restraints that keep the channel whole, its back bonds free of anions, the anions apart and the film unpolarised. Then r²SCAN relaxed it for up to about eight steps at one k-point, with the channel's inner planes held, and lined up the two sides by the potentials at their atoms. The insulator's edges are medians over 6 cells of the glass alone, which PET-MAD quenched and r²SCAN relaxed. They are from PBE0 with 1/ε∞ of exact exchange, in one snapshot of PET-MAD's zero-point and 300 K vibrations. The channel's edges are HSE06's at r²SCAN's lattice, with the valence edge raised as spin–orbit coupling raises r²SCAN's. The code is our DFT code, but for the channel's lattice and spin–orbit shift and the glass's ε∞, which are VASP's.", "check_against_measurements": {"summary": "This method failed its check, against internal photoemission from one group on 12 channels and photoemission from seven groups on silicon. Between channels, a change in the insulator's conduction edge over the channel's valence edge was 0.68 eV off (root mean square), where 0.5 was allowed and predicting no change gives 0.70. A change of insulator was 0.69 eV off for electrons, against 0.64, and 0.87 for holes, against 0.92. Without silica, both were about twice as far off as predicting no change. Against internal photoemission, the conduction edges of insulators other than silica lay 0.5 eV too low on silicon, on average, and 0.5 eV too high on germanium. Barriers for holes were 0.7 eV too high on average, and Al₂O₃'s and HfO₂'s on silicon 0.9 to 2.3 eV too high. Nine of the alloy channels weren't compared, SiGe among them. The channel's gap, which the barrier for electrons subtracts, is unchecked, as are the density, the permittivity and the bonds.", "properties": {}}, "caveats": ["The potential feels no long-range field, and it sets where the ions near the interface end up, and so the interface's dipole. Melting eight pairs again in r²SCAN moved their mean barriers by up to 0.7 eV, and the standard errors leave that out.", "A stack has a gap if r²SCAN gives it over 0.3 eV at its one k-point. The others are averaged in, and the mean is unsound if they are the majority.", "By our own rule, a cell is partly crystallised if its cations' strongest Bragg peak is over half a perfect crystal's. Glassy ones have 0.15 to 0.4 of it, and some lie between.", "The hybrid's gaps of these glasses can miss those of real films by about 2 eV either way. Silica's is 9.9 eV against a measured 8.9 (Afanas'ev and Stesmans, 2000)."], "against_photoemission": "This very pair wasn't compared. In the check's SiO₂ on Si, the insulator's conduction edge over the channel's valence edge is 0.11 eV below the median of 3 series of measurements (whose values span 0.2 eV), and the barrier for holes is 1.13 eV above the median of 5 series of measurements (whose values span 0.5 eV). This design may miss by another amount.", "this_stack": {"electron_barrier_ev": null, "hole_barrier_ev": null, "r2scan_gap_at_one_k_point_ev": 0.103}, "mean_of_all_stacks": {"electron_barrier_ev": null, "hole_barrier_ev": null, "percent_with_a_gap": 20.0}, "partly_crystallised": false, "strongest_bragg_peak_of_the_cations": 0.196, "mean_atom_of_the_channel_faces": {"bonds_to_insulator_anions": 2.062, "bonds_to_insulator_cations": 0.062, "bonds_along_the_face": 0.0, "share_with_under_four_bonds": 0.062}, "largest_force_left_ev_angstrom": 0.085, "quench_ps": 13.8, "structure_from_learned_potential": {"lattice_angstrom": [[10.88, 0.0, 0.0], [0.0, 10.88, 0.0], [0.0, 0.0, 32.204]], "sites_fractional": [["Si", 0.0325, 0.0063, 0.4204], ["Si", 0.2313, 0.2212, 0.4258], ["Si", 0.9839, 0.5504, 0.4291], ["Si", 0.2871, 0.7661, 0.4203], ["Si", 0.4688, 0.9953, 0.4224], ["Si", 0.7808, 0.2587, 0.423], ["Si", 0.5314, 0.5241, 0.424], ["Si", 0.7289, 0.738, 0.4171], ["Si", 0.1205, 0.3909, 0.3916], ["Si", 0.3669, 0.1296, 0.3772], ["Si", 0.1362, 0.8666, 0.3784], ["Si", 0.3865, 0.6206, 0.3791], ["Si", 0.6337, 0.3732, 0.3827], ["Si", 0.8768, 0.1096, 0.3817], ["Si", 0.6182, 0.8867, 0.3815], ["Si", 0.8641, 0.6261, 0.375], ["Si", 0.0012, 0.256, 0.3426], ["Si", 0.2496, 0.999, 0.3359], ["Si", 0.0008, 0.7496, 0.3374], ["Si", 0.2479, 0.4976, 0.3411], ["Si", 0.5033, 0.2526, 0.3392], ["Si", 0.7485, 0.9986, 0.3379], ["Si", 0.5027, 0.7534, 0.3376], ["Si", 0.7453, 0.495, 0.3359], ["Si", 0.125, 0.125, 0.2956], ["Si", 0.375, 0.375, 0.2956], ["Si", 0.125, 0.625, 0.2956], ["Si", 0.375, 0.875, 0.2956], ["Si", 0.625, 0.125, 0.2956], ["Si", 0.875, 0.375, 0.2956], ["Si", 0.625, 0.625, 0.2956], ["Si", 0.875, 0.875, 0.2956], ["Si", 0.0, 0.0, 0.2534], ["Si", 0.25, 0.25, 0.2534], ["Si", 0.0, 0.5, 0.2534], ["Si", 0.25, 0.75, 0.2534], ["Si", 0.5, 0.0, 0.2534], ["Si", 0.75, 0.25, 0.2534], ["Si", 0.5, 0.5, 0.2534], ["Si", 0.75, 0.75, 0.2534], ["Si", 0.125, 0.375, 0.2111], ["Si", 0.375, 0.125, 0.2111], ["Si", 0.125, 0.875, 0.2111], ["Si", 0.375, 0.625, 0.2111], ["Si", 0.625, 0.375, 0.2111], ["Si", 0.875, 0.125, 0.2111], ["Si", 0.625, 0.875, 0.2111], ["Si", 0.875, 0.625, 0.2111], ["Si", 0.0, 0.25, 0.1689], ["Si", 0.25, 0.0, 0.1689], ["Si", 0.0, 0.75, 0.1689], ["Si", 0.25, 0.5, 0.1689], ["Si", 0.5, 0.25, 0.1689], ["Si", 0.75, 0.0, 0.1689], ["Si", 0.5, 0.75, 0.1689], ["Si", 0.75, 0.5, 0.1689], ["Si", 0.125, 0.125, 0.1267], ["Si", 0.375, 0.375, 0.1267], ["Si", 0.125, 0.625, 0.1267], ["Si", 0.375, 0.875, 0.1267], ["Si", 0.625, 0.125, 0.1267], ["Si", 0.875, 0.375, 0.1267], ["Si", 0.625, 0.625, 0.1267], ["Si", 0.875, 0.875, 0.1267], ["Si", 0.0049, 0.9923, 0.0849], ["Si", 0.2617, 0.242, 0.0854], ["Si", 0.9984, 0.5031, 0.0846], ["Si", 0.2495, 0.7475, 0.0818], ["Si", 0.5052, 0.9948, 0.0826], ["Si", 0.7524, 0.247, 0.0842], ["Si", 0.4973, 0.5028, 0.086], ["Si", 0.7493, 0.7536, 0.0839], ["Si", 0.1226, 0.3626, 0.0511], ["Si", 0.3816, 0.1159, 0.0398], ["Si", 0.1244, 0.8703, 0.0383], ["Si", 0.3765, 0.6204, 0.04], ["Si", 0.6233, 0.3785, 0.0461], ["Si", 0.8778, 0.1136, 0.044], ["Si", 0.6322, 0.877, 0.0373], ["Si", 0.8755, 0.6308, 0.0421], ["Si", 0.026, 0.2243, 0.0087], ["Si", 0.2273, 0.0206, 0.9978], ["Si", 0.9811, 0.7619, 0.9951], ["Si", 0.3135, 0.4852, 0.9859], ["Si", 0.4918, 0.2671, 0.003], ["Si", 0.7846, 0.9801, 0.9943], ["Si", 0.5212, 0.7305, 0.9978], ["Si", 0.7242, 0.525, 0.0053], ["Si", 0.5637, 0.8993, 0.6394], ["Si", 0.6674, 0.3905, 0.6216], ["In", 0.4563, 0.248, 0.8669], ["O", 0.0033, 0.2593, 0.7841], ["O", 0.29, 0.9358, 0.5967], ["O", 0.9123, 0.5011, 0.4719], ["O", 0.5547, 0.3095, 0.6024], ["O", 0.6142, 0.8417, 0.598], ["O", 0.8676, 0.9192, 0.7266], ["O", 0.7405, 0.059, 0.9539], ["O", 0.609, 0.1514, 0.8887], ["O", 0.0643, 0.7636, 0.6164], ["O", 0.664, 0.9425, 0.76], ["In", 0.2073, 0.8562, 0.6454], ["Si", 0.7333, 0.9791, 0.7141], ["In", 0.8341, 0.9903, 0.8045], ["Si", 0.7002, 0.748, 0.8499], ["O", 0.417, 0.6736, 0.5179], ["O", 0.3266, 0.0396, 0.5213], ["O", 0.9581, 0.2948, 0.972], ["Si", 0.6204, 0.7903, 0.7618], ["O", 0.2608, 0.8067, 0.7033], ["Si", 0.867, 0.7662, 0.7202], ["O", 0.9779, 0.4681, 0.9202], ["Si", 0.4693, 0.7838, 0.9031], ["O", 0.6779, 0.4152, 0.8203], ["O", 0.7895, 0.3681, 0.5921], ["O", 0.0218, 0.464, 0.5878], ["Si", 0.4434, 0.3201, 0.5688], ["O", 0.7468, 0.123, 0.7076], ["O", 0.1686, 0.9953, 0.8773], ["O", 0.3102, 0.2898, 0.5878], ["O", 0.5809, 0.238, 0.9637], ["O", 0.9936, 0.1713, 0.86], ["Si", 0.6603, 0.2468, 0.7043], ["Si", 0.5029, 0.551, 0.5165], ["Si", 0.8773, 0.3766, 0.9413], ["O", 0.1274, 0.1149, 0.4338], ["O", 0.378, 0.88, 0.4337], ["O", 0.105, 0.5774, 0.7989], ["O", 0.5317, 0.2233, 0.8089], ["Si", 0.0007, 0.5695, 0.7652], ["O", 0.9548, 0.7639, 0.5204], ["O", 0.1028, 0.0224, 0.551], ["O", 0.444, 0.4576, 0.5498], ["O", 0.0035, 0.2409, 0.6005], ["Si", 0.1408, 0.3953, 0.7081], ["O", 0.6692, 0.9082, 0.6768], ["O", 0.6121, 0.7784, 0.8889], ["O", 0.0373, 0.683, 0.9557], ["O", 0.8633, 0.5329, 0.7824], ["In", 0.0037, 0.0529, 0.6017], ["Si", 0.2706, 0.694, 0.5118], ["O", 0.1896, 0.5906, 0.5343], ["O", 0.3103, 0.2316, 0.4687], ["O", 0.385, 0.5349, 0.9456], ["O", 0.4964, 0.0749, 0.4645], ["O", 0.8967, 0.3933, 0.8457], ["O", 0.4744, 0.2273, 0.53], ["O", 0.625, 0.6254, 0.9881], ["O", 0.4582, 0.8098, 0.66], ["O", 0.2671, 0.9694, 0.9528], ["Si", 0.9438, 0.7915, 0.4731], ["O", 0.6299, 0.6349, 0.4316], ["O", 0.79, 0.2781, 0.918], ["O", 0.7684, 0.614, 0.8545], ["O", 0.1438, 0.1053, 0.7368], ["O", 0.2086, 0.3308, 0.7487], ["O", 0.9279, 0.2957, 0.4382], ["Si", 0.1431, 0.2144, 0.7719], ["Si", 0.0907, 0.5529, 0.9365], ["O", 0.6359, 0.5321, 0.6256], ["O", 0.397, 0.9071, 0.8889], ["O", 0.678, 0.3113, 0.7487], ["Si", 0.3407, 0.5392, 0.8969], ["O", 0.4688, 0.7812, 0.9539], ["O", 0.3671, 0.3474, 0.9926], ["O", 0.7995, 0.8546, 0.8437], ["O", 0.8585, 0.6873, 0.5936], ["O", 0.505, 0.0387, 0.639], ["O", 0.019, 0.9868, 0.8105], ["O", 0.8829, 0.8706, 0.9802], ["O", 0.1248, 0.1281, 0.9893], ["O", 0.5189, 0.2068, 0.6986], ["O", 0.9249, 0.3238, 0.5271], ["O", 0.612, 0.744, 0.8086], ["O", 0.3812, 0.4209, 0.8719], ["Si", 0.4011, 0.1438, 0.4974], ["O", 0.3387, 0.1477, 0.9014], ["Si", 0.9154, 0.7871, 0.6258], ["O", 0.4884, 0.4857, 0.4703], ["O", 0.1971, 0.1557, 0.8147], ["Si", 0.924, 0.2596, 0.8269], ["In", 0.03, 0.6446, 0.5611], ["O", 0.7819, 0.4675, 0.9637], ["Si", 0.2359, 0.9586, 0.5507], ["O", 0.2149, 0.4625, 0.6716], ["In", 0.2054, 0.7438, 0.8103], ["Si", 0.4372, 0.0976, 0.6796], ["Si", 0.6587, 0.2835, 0.7975], ["Si", 0.1587, 0.1324, 0.6877], ["O", 0.7379, 0.302, 0.4716], ["O", 0.0187, 0.6909, 0.4437], ["O", 0.7882, 0.1931, 0.8119], ["O", 0.7317, 0.7233, 0.737], ["Si", 0.6798, 0.1795, 0.9303], ["O", 0.1658, 0.485, 0.9751], ["O", 0.4869, 0.7715, 0.7414], ["O", 0.8007, 0.7907, 0.4572], ["O", 0.0295, 0.4781, 0.7257], ["O", 0.1905, 0.5681, 0.8995], ["O", 0.7048, 0.3307, 0.6666], ["Si", 0.8023, 0.4962, 0.8261], ["In", 0.1715, 0.3675, 0.6182], ["Si", 0.2965, 0.009, 0.9046], ["O", 0.0997, 0.0249, 0.6592], ["O", 0.2491, 0.6916, 0.4614], ["Si", 0.928, 0.3497, 0.5772], ["O", 0.4018, 0.6677, 0.8809], ["O", 0.4254, 0.9876, 0.7139], ["Si", 0.8765, 0.3588, 0.4819], ["O", 0.2264, 0.8265, 0.5274], ["O", 0.8824, 0.7388, 0.672], ["O", 0.9917, 0.9294, 0.4611], ["O", 0.9774, 0.7086, 0.7459], ["O", 0.6407, 0.5894, 0.5278], ["In", 0.6701, 0.6681, 0.584], ["O", 0.0937, 0.2684, 0.6805], ["Si", 0.0976, 0.0718, 0.842], ["O", 0.8785, 0.9281, 0.6189], ["O", 0.2998, 0.1495, 0.6719], ["Si", 0.4042, 0.8402, 0.7064]]}, "structure_after_r2scan": {"lattice_angstrom": [[10.88, 0.0, 0.0], [0.0, 10.88, 0.0], [0.0, 0.0, 32.204]], "sites_fractional": [["Si", 0.0292, 0.0091, 0.42], ["Si", 0.2273, 0.2232, 0.4249], ["Si", 0.9813, 0.5556, 0.429], ["Si", 0.2842, 0.7639, 0.4193], ["Si", 0.463, 0.9932, 0.4217], ["Si", 0.7781, 0.2618, 0.4207], ["Si", 0.5286, 0.5259, 0.4225], ["Si", 0.7249, 0.7389, 0.4166], ["Si", 0.1187, 0.3937, 0.392], ["Si", 0.3631, 0.1298, 0.377], ["Si", 0.1331, 0.8672, 0.3791], ["Si", 0.3846, 0.6216, 0.378], ["Si", 0.6305, 0.3745, 0.3818], ["Si", 0.8751, 0.1107, 0.3809], ["Si", 0.6155, 0.888, 0.3814], ["Si", 0.8618, 0.6286, 0.3748], ["Si", 0.0013, 0.2568, 0.3424], ["Si", 0.2478, 0.9973, 0.3358], ["Si", 0.0005, 0.7501, 0.3371], ["Si", 0.2471, 0.4971, 0.3405], ["Si", 0.5013, 0.2513, 0.3387], ["Si", 0.7476, 0.9979, 0.3375], ["Si", 0.5027, 0.7538, 0.3372], ["Si", 0.7453, 0.4956, 0.3357], ["Si", 0.125, 0.125, 0.2956], ["Si", 0.375, 0.375, 0.2956], ["Si", 0.125, 0.625, 0.2956], ["Si", 0.375, 0.875, 0.2956], ["Si", 0.625, 0.125, 0.2956], ["Si", 0.875, 0.375, 0.2956], ["Si", 0.625, 0.625, 0.2956], ["Si", 0.875, 0.875, 0.2956], ["Si", 0.0, 0.0, 0.2534], ["Si", 0.25, 0.25, 0.2534], ["Si", 0.0, 0.5, 0.2534], ["Si", 0.25, 0.75, 0.2534], ["Si", 0.5, 0.0, 0.2534], ["Si", 0.75, 0.25, 0.2534], ["Si", 0.5, 0.5, 0.2534], ["Si", 0.75, 0.75, 0.2534], ["Si", 0.125, 0.375, 0.2111], ["Si", 0.375, 0.125, 0.2111], ["Si", 0.125, 0.875, 0.2111], ["Si", 0.375, 0.625, 0.2111], ["Si", 0.625, 0.375, 0.2111], ["Si", 0.875, 0.125, 0.2111], ["Si", 0.625, 0.875, 0.2111], ["Si", 0.875, 0.625, 0.2111], ["Si", 0.0, 0.25, 0.1689], ["Si", 0.25, 0.0, 0.1689], ["Si", 0.0, 0.75, 0.1689], ["Si", 0.25, 0.5, 0.1689], ["Si", 0.5, 0.25, 0.1689], ["Si", 0.75, 0.0, 0.1689], ["Si", 0.5, 0.75, 0.1689], ["Si", 0.75, 0.5, 0.1689], ["Si", 0.125, 0.125, 0.1267], ["Si", 0.375, 0.375, 0.1267], ["Si", 0.125, 0.625, 0.1267], ["Si", 0.375, 0.875, 0.1267], ["Si", 0.625, 0.125, 0.1267], ["Si", 0.875, 0.375, 0.1267], ["Si", 0.625, 0.625, 0.1267], ["Si", 0.875, 0.875, 0.1267], ["Si", 0.0045, 0.9917, 0.0848], ["Si", 0.2653, 0.2412, 0.085], ["Si", 0.9971, 0.5062, 0.0848], ["Si", 0.2481, 0.7489, 0.082], ["Si", 0.5036, 0.9957, 0.0825], ["Si", 0.7513, 0.2472, 0.0842], ["Si", 0.4979, 0.5026, 0.0857], ["Si", 0.7486, 0.7531, 0.0838], ["Si", 0.1147, 0.3557, 0.0538], ["Si", 0.3789, 0.1138, 0.0385], ["Si", 0.1225, 0.8703, 0.0375], ["Si", 0.3748, 0.622, 0.0407], ["Si", 0.6234, 0.3777, 0.0454], ["Si", 0.8724, 0.1095, 0.0447], ["Si", 0.6283, 0.8756, 0.0375], ["Si", 0.8721, 0.6282, 0.0414], ["Si", 0.0185, 0.2211, 0.0098], ["Si", 0.2207, 0.0224, 0.9965], ["Si", 0.977, 0.7612, 0.9957], ["Si", 0.3126, 0.488, 0.9871], ["Si", 0.4896, 0.2673, 0.0033], ["Si", 0.7796, 0.9767, 0.9951], ["Si", 0.5171, 0.7309, 0.9979], ["Si", 0.7198, 0.5253, 0.0039], ["Si", 0.5478, 0.9021, 0.638], ["Si", 0.6569, 0.3925, 0.6203], ["In", 0.455, 0.2504, 0.8675], ["O", 0.993, 0.2659, 0.7817], ["O", 0.2832, 0.9242, 0.5939], ["O", 0.9069, 0.5061, 0.4715], ["O", 0.5447, 0.3108, 0.6014], ["O", 0.6, 0.8427, 0.5972], ["O", 0.853, 0.9207, 0.7249], ["O", 0.7335, 0.0556, 0.9548], ["O", 0.6068, 0.1518, 0.8886], ["O", 0.0499, 0.7615, 0.616], ["O", 0.6504, 0.9464, 0.7586], ["In", 0.1954, 0.8553, 0.643], ["Si", 0.7188, 0.9818, 0.7126], ["In", 0.8254, 0.9931, 0.8017], ["Si", 0.69, 0.7514, 0.848], ["O", 0.4101, 0.6738, 0.5183], ["O", 0.3207, 0.0445, 0.5216], ["O", 0.9476, 0.3029, 0.9766], ["Si", 0.6052, 0.7955, 0.761], ["O", 0.2452, 0.8108, 0.7024], ["Si", 0.8502, 0.7678, 0.7181], ["O", 0.9768, 0.4634, 0.9212], ["Si", 0.4634, 0.7873, 0.9032], ["O", 0.6685, 0.4169, 0.819], ["O", 0.7792, 0.3683, 0.5914], ["O", 0.0096, 0.4655, 0.5852], ["Si", 0.4361, 0.3193, 0.5667], ["O", 0.7345, 0.1255, 0.7065], ["O", 0.1653, 0.0001, 0.8737], ["O", 0.3024, 0.2874, 0.5854], ["O", 0.5756, 0.2372, 0.9632], ["O", 0.9892, 0.1756, 0.8572], ["Si", 0.6482, 0.2496, 0.7029], ["Si", 0.4939, 0.5501, 0.5148], ["Si", 0.8719, 0.3762, 0.9421], ["O", 0.1234, 0.1176, 0.4344], ["O", 0.3738, 0.8775, 0.4342], ["O", 0.0969, 0.5771, 0.793], ["O", 0.525, 0.2224, 0.8089], ["Si", 0.9881, 0.5688, 0.7609], ["O", 0.9465, 0.773, 0.5206], ["O", 0.0965, 0.02, 0.5499], ["O", 0.4341, 0.4567, 0.548], ["O", 0.9944, 0.2413, 0.5969], ["Si", 0.1262, 0.3968, 0.7033], ["O", 0.6529, 0.9122, 0.6756], ["O", 0.6055, 0.7796, 0.8882], ["O", 0.0335, 0.6808, 0.9564], ["O", 0.8537, 0.5309, 0.7801], ["In", 0.9898, 0.0525, 0.5981], ["Si", 0.2644, 0.6944, 0.5101], ["O", 0.182, 0.5962, 0.5349], ["O", 0.3077, 0.2335, 0.4678], ["O", 0.382, 0.5377, 0.9463], ["O", 0.4915, 0.0718, 0.4642], ["O", 0.8875, 0.3965, 0.8446], ["O", 0.4721, 0.2267, 0.5288], ["O", 0.6209, 0.6267, 0.9876], ["O", 0.4426, 0.8135, 0.6592], ["O", 0.2558, 0.9724, 0.9506], ["Si", 0.9377, 0.7974, 0.4727], ["O", 0.6279, 0.6347, 0.4319], ["O", 0.7898, 0.2724, 0.9194], ["O", 0.7597, 0.6178, 0.8516], ["O", 0.1259, 0.1088, 0.7332], ["O", 0.1952, 0.3338, 0.7439], ["O", 0.9236, 0.3012, 0.4368], ["Si", 0.1306, 0.2184, 0.7679], ["Si", 0.0875, 0.5499, 0.9381], ["O", 0.6254, 0.5342, 0.6242], ["O", 0.392, 0.9105, 0.8884], ["O", 0.6657, 0.3129, 0.7475], ["Si", 0.3373, 0.5414, 0.8978], ["O", 0.465, 0.785, 0.9541], ["O", 0.3659, 0.3493, 0.9927], ["O", 0.7885, 0.8583, 0.841], ["O", 0.8443, 0.6881, 0.5917], ["O", 0.4897, 0.0415, 0.6373], ["O", 0.0099, 0.9893, 0.8083], ["O", 0.8786, 0.8688, 0.9801], ["O", 0.1196, 0.1319, 0.9881], ["O", 0.5067, 0.2096, 0.6969], ["O", 0.9114, 0.3255, 0.5252], ["O", 0.5975, 0.7486, 0.8078], ["O", 0.3813, 0.4242, 0.8728], ["Si", 0.397, 0.144, 0.4961], ["O", 0.3335, 0.1508, 0.9005], ["Si", 0.9011, 0.7871, 0.624], ["O", 0.4799, 0.4876, 0.4684], ["O", 0.188, 0.1592, 0.8101], ["Si", 0.9161, 0.2638, 0.825], ["In", 0.0176, 0.6465, 0.559], ["O", 0.7732, 0.4706, 0.961], ["Si", 0.2297, 0.957, 0.5482], ["O", 0.2014, 0.4638, 0.667], ["In", 0.1978, 0.7442, 0.8015], ["Si", 0.423, 0.1023, 0.6778], ["Si", 0.6499, 0.285, 0.7964], ["Si", 0.1443, 0.1354, 0.6841], ["O", 0.7307, 0.3072, 0.4686], ["O", 0.0155, 0.6959, 0.4446], ["O", 0.7806, 0.1967, 0.8102], ["O", 0.7158, 0.7272, 0.7362], ["Si", 0.6763, 0.1769, 0.9307], ["O", 0.1633, 0.4842, 0.9774], ["O", 0.4715, 0.7783, 0.7407], ["O", 0.7951, 0.7929, 0.4569], ["O", 0.0142, 0.4791, 0.7209], ["O", 0.1867, 0.5645, 0.9011], ["O", 0.6933, 0.3337, 0.6656], ["Si", 0.7929, 0.4981, 0.8241], ["In", 0.1616, 0.369, 0.6131], ["Si", 0.2898, 0.0123, 0.9028], ["O", 0.0901, 0.0266, 0.6553], ["O", 0.2487, 0.6826, 0.4596], ["Si", 0.9161, 0.3507, 0.575], ["O", 0.3934, 0.6716, 0.8818], ["O", 0.4089, 0.993, 0.7123], ["Si", 0.868, 0.3637, 0.4798], ["O", 0.2213, 0.8309, 0.5216], ["O", 0.8614, 0.7403, 0.6699], ["O", 0.9849, 0.9353, 0.461], ["O", 0.9616, 0.7089, 0.743], ["O", 0.6324, 0.5859, 0.5266], ["In", 0.6559, 0.6698, 0.582], ["O", 0.0781, 0.2703, 0.6765], ["Si", 0.0916, 0.0755, 0.8386], ["O", 0.866, 0.929, 0.6175], ["O", 0.2865, 0.1557, 0.6699], ["Si", 0.3884, 0.8455, 0.7055]]}, "definitions": "The barrier for holes is the channel's valence edge less the insulator's, and that for electrons is the insulator's conduction edge less the channel's. By our own rule, the glass's valence edge passes over one filled level for every 20 anions, which in oxides usually puts it 0.2 to 0.7 eV under the highest, and with nitrogen can put it further. Its conduction edge passes over up to as many empty levels that are spread over fewer than ten atoms.", "notes_on_the_results": {"why_null": "Most of this design's stacks have no gap, so charge can cross their interfaces and pin the line-up. The mean barriers are left null, as are those of each stack with no gap."}, "run_times": ["r²SCAN and HSE06 on the channel's crystal in our DFT code (8 atoms): 26 s on 16 vCPUs (Intel Xeon).", "melt, quench and vibrations of the glass with PET-MAD, 6 runs (116 atoms): 4,463 to 4,695 s each on 4 vCPUs (AMD EPYC).", "r²SCAN relaxation of the glass in our DFT code, 6 runs (116 atoms): 132 to 743 s each on 16 vCPUs (AMD EPYC, Intel Xeon).", "levels of the glass in our DFT code, once with HSE06 and twice with dielectric-dependent PBE0, 6 runs (116 atoms): 223 to 407 s each on 16 vCPUs (AMD EPYC).", "melt and quench of the insulator on the channel with PET-MAD, 10 runs (220 atoms): 550 to 1,349 s each on 16 vCPUs (AMD EPYC, Intel Xeon).", "r²SCAN relaxation of the stack in our DFT code, 10 runs (220 atoms): 84 to 249 s each on 16 vCPUs (AMD EPYC, Intel Xeon)."]}